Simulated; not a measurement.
{"property": "capture of carriers at a defect's level", "host": "Hf₀.₅Zr₀.₅O₂ in hafnia's polar orthorhombic form, with Hf and Zr in alternate (001) planes", "formula": "HfZrO4", "space_group": "Pc", "defect": "an interstitial H next to an interstitial O", "symbol": "H_i–O_i", "level": "(+2/+1)", "series": ["Capture at the levels of H_i–O_i in Hf₀.₅Zr₀.₅O₂ in hafnia's polar orthorhombic form, with Hf and Zr in alternate (001) planes", "Capture at the (+2/+1) level of H_i in Hf₀.₅Zr₀.₅O₂ in hafnia's polar orthorhombic form, with Hf and Zr in alternate (001) planes, alone and with a neighbouring defect", "Capture at the (+2/+1) level of O_i in Hf₀.₅Zr₀.₅O₂ in hafnia's polar orthorhombic form, with Hf and Zr in alternate (001) planes, alone and with a neighbouring defect"], "method": "Every value is calculated by DFT, and not measured, in our plane-wave PAW DFT code. Each is under its method's name: the screened hybrid HSE06; DD-r²SCAN, which is r²SCAN with a share of 1/ε∞ = 0.205 of unscreened exact exchange; the middle-range hybrid HISS; or plain r²SCAN, whose gap is too narrow. The cell has 144 sites, on r²SCAN's lattice, with one mean-value k-point and smooth cutoffs centred on 510 eV (HSE06 and HISS) and 540 eV (DD-r²SCAN and r²SCAN). Each charge's start came from a search of many sites, shapes and spins in r²SCAN and HSE06, on an earlier build, or from further HSE06 relaxations that bettered it. HSE06 relaxed those starts. To find two states that a downhill path joins, one charge's structure is then given the other charge and relaxed. Each method relaxed both states at those spins, and followed each along the line through the minima, with closed shells kept unpolarised. Lower electronic states were searched for at both minima's structures, and not at the other points. The points take a looser SCF tolerance than the default, which moved a test's energy by under 0.2 meV. Where the carrier leaves its orbital on the defect, the difference of the two curves is extended as a straight line. Levels have Kumagai and Oba's correction (Phys. Rev. B 89, 195205), and count from that method's own band edges. The ions beyond the cell are added, as a second vibration that a point charge displaces, to the relaxation energies, Huang–Rhys factors, light, barriers and cross-sections. Cross-sections follow Alkauskas, Yan and Van de Walle (Phys. Rev. B 90, 075202), on each method's anharmonic curves. All take HSE06's electron–phonon coupling with the bands within 26 meV of the edge, uncorrected for the cell's charge, and a point charge's Sommerfeld factor at HSE06's harmonic mean mass. That analysis is by our own code. There is no spin–orbit coupling, dispersion term, vibrational entropy or narrowing of the gap by vibrations.", "lab_check": {"result": "This kind missed most of the marks that were set before it was compared with measurements. Only its levels passed. The figures are HSE06's, mostly for Si, Ge and GaN, and no gate oxide or silicon nitride was checked.", "levels": "Passed in HSE06 and DD-r²SCAN, and missed in the other two. 55 of 57 were found, and missed by 0.13 eV on average (10% of the gap), and by up to 0.67. DD-r²SCAN's missed by 0.13, HISS's by 0.18 and r²SCAN's by 0.28. Differences within a host missed by 0.14 eV, which is 90% of their mean size, though those over 0.2 eV had the right sign in 93% of pairs. The only three in oxides (Ga₂O₃ and ZnO) were all about 0.4 eV too shallow (34 to 71% of their depth). HSE06's gaps of GaN and AlN are 8% too narrow, and the other hybrids' 5 to 16% too wide. Oxides' gaps may be further off.", "relaxation_energies": "Missed. 20 were too large by 0.17 eV on average (53% of the measured mean), as an offset and not a factor, and the other hybrids' were larger still. In GaN about 0.07 eV of that comes from how the measured ones are defined. Changes within a host were good to 28%, and those over 0.1 eV had the right sign in 96% of pairs. Ten phonon energies were 37% too low, largely as they leave out the ions beyond the cell.", "light": "Missed. All 16 energies were too low, by 0.45 eV on average (17%; DD-r²SCAN's missed by 12% and HISS's by 11%) and by up to 1.3 in ZnO, though changes over 0.2 eV within a host all had the right sign. Ten widths in GaN were within 11% on average, but their order was unreliable.", "cross_sections": "Missed badly. 30 of 44 got a value. The 16 that release under three times their relaxation energy were off by a median factor of 10, and by up to 10⁵. The other 14 were off by a median factor of about 6,000, and by up to 10¹⁰ or more, nearly all too low, as were all 7 at attractive centres.", "barriers": "Missed. The cross-sections' own had a value for only 11, which missed by 0.02 eV on average, or as much as their size. Of the 16 classical barriers on the curves, 8 were under 0.1 eV, and the rest were 0.12 to 2.3 eV. So a high barrier or a small cross-section here doesn't show that the real capture is slow."}, "known_error": "A random sample, of 69 levels of 25 defects, was repeated in HSE06 in a cell about twice as large, at one k-point. In gaps over 2 eV the levels moved by 0.3% of the gap on average, the relaxation energies by 1.5% of their mean and the barriers by 5% of theirs. In narrower gaps those were 1.3%, 7% and 27%, the last mostly in a few cases. Cross-sections typically moved under twofold, but at worst by over 10⁵ (in Ge). By the later, fuller set of those repeats, about one in nine distances between the minima, and one in seven Huang–Rhys factors, moved by 10% or more. Searching 26 crossings in all coordinates changed their barriers by about 20% of their mean, and lowered 5 by over 0.1 eV. In a small cell, VASP's HSE06 repeated 172 sums of the two relaxation energies to 0.3% of their mean in the wider gaps, and to 0.5% in the narrower. In one more it ended in another electronic state, and was 55% higher. A barrier that rests on an extended curve is rough. Searching 61 defects again, with three times the random moves, found a lower state at 7 of their 183 stable charges (4%).", "definitions": "Q is the mass-weighted distance along the straight line from the higher charge's minimum (x = 0) to the lower's (x = 1). A charge's relaxation energy is its energy at the other's structure above its own minimum. Its phonon energy is from the cell's curvature along Q about that minimum, and its Huang–Rhys factor counts the phonons in its relaxation. A barrier on the curves is the least classical energy at which the two states meet, with the carrier at its band's edge. Tunnelling or a crossing off the line can make a real activation energy far lower, and a repulsive centre's field adds to it. Marcus's is (released − λ)²/4λ, for the mean relaxation energy λ, where the two are within twofold. A capture is inverted if it releases more than the final charge's relaxation energy. Light's energies are vertical ones, between the level and that band's edge. They're given where they lie in the gap and both charges keep the carrier on the defect, and don't show that it glows. A width is at half height, for a Gaussian. It takes one vibration along the line for all those in the cell, and so is narrower than they would give wherever soft and stiff ones both take part. A cross-section is for direct capture by many phonons alone, into one final structure, and is the coefficient over √(3kT/m), with the density-of-states mass. It leaves out capture through excited or hydrogen-like states, other vibrations, Auger capture and light, so a real one can be far larger. The carrier is taken to be in its band, though many oxides trap holes by themselves. A host's atom between the sites, with an empty site beside it, has sometimes just swung aside by about 1 Å, with its bonds whole. A small v is a vacancy.", "notes_with_values_in_HSE06_unless_they_name_another_method": ["In this host HSE06 traps a hole with no defect, about 0.35 eV from its band's edge. So a defect binds one only by as much as its level is deeper than that.", "Some of these results are doubtful; see the notes after them."], "band_gap_eV": {"HSE06": 5.62, "DD-r²SCAN": 6.33, "HISS": 6.49, "r²SCAN": 4.47}, "level_above_valence_band_eV": {"HSE06": 0.72, "DD-r²SCAN": 1.03, "HISS": 1.16, "r²SCAN": 0.05}, "distance_between_the_minima_u½Å": {"HSE06": 3.02, "DD-r²SCAN": 3.02, "HISS": 3.04, "r²SCAN": 2.79}, "longest_move_of_an_atom_Å": {"HSE06": 0.2, "DD-r²SCAN": 0.2, "HISS": 0.18, "r²SCAN": 0.27}, "part_of_each_relaxation_energy_from_ions_beyond_the_cell_eV": 0.29, "states": [{"charge": 2, "net_spin_μB": 1, "structure_in_HSE06": "One H lies between the sites, with 1 O at 0.97 Å. One O lies 0.76 Å from a 3-fold site of O, with 1 O at 1.30 Å, 1 Zr at 2.19 Å and 1 Hf at 2.21 Å. Those two atoms are 2.91 Å apart. Of the host's other atoms, these have drawn apart: Zr–O from 2.16 to 3.06 Å.", "relaxation_is_a_rough_one_from_an_extended_curve_in": "HSE06 and r²SCAN", "relaxation_energy_eV": {"HSE06": 1.17, "DD-r²SCAN": 1.18, "HISS": 1.4, "r²SCAN": 0.83}, "phonon_energy_meV": {"HSE06": 30, "DD-r²SCAN": 31, "HISS": 33, "r²SCAN": 26}, "Huang_Rhys_factor": {"HSE06": 33.0, "DD-r²SCAN": 32.0, "HISS": 37.0, "r²SCAN": 25.0}}, {"charge": 1, "net_spin_μB": 0, "structure_in_HSE06": "One H lies between the sites, with 1 O at 0.97 Å. One O lies 0.78 Å from a 3-fold site of O, with 1 O at 1.42 Å, 2 Zr at 2.12 to 2.82 Å and 2 Hf at 2.17 to 2.89 Å. Those two atoms are 2.83 Å apart. Of the host's other atoms, these have drawn together: Zr–O from 3.45 to 2.81 Å. Of the host's other atoms, these have drawn apart: Zr–O from 2.16 to 2.99 Å.", "relaxation_energy_eV": {"HSE06": 1.37, "DD-r²SCAN": 1.41, "HISS": 1.52, "r²SCAN": 1.12}, "phonon_energy_meV": {"HSE06": 32, "DD-r²SCAN": 32, "HISS": 33, "r²SCAN": 30}, "Huang_Rhys_factor": {"HSE06": 38.0, "DD-r²SCAN": 38.0, "HISS": 40.0, "r²SCAN": 31.0}}], "electron_capture": {"reaction": "H_i–O_i(+2) + e⁻ → H_i–O_i(+1)", "centre": "attractive", "energy_released_eV": {"HSE06": 4.9, "DD-r²SCAN": 5.3, "HISS": 5.34, "r²SCAN": 4.41}, "barrier_rests_on_an_extended_curve_in": "r²SCAN", "barrier_on_the_curves_eV": {"DD-r²SCAN": "over 2.5", "HISS": "over 2.5", "r²SCAN": "over 2.5"}, "Marcus's_barrier_eV": {"HSE06": "over 2.5", "DD-r²SCAN": "over 2.5", "HISS": "over 2.5", "r²SCAN": "over 2.5"}, "emitted_light_eV": {"HSE06": 3.53, "DD-r²SCAN": 3.89, "HISS": 3.82, "r²SCAN": 3.29}, "its_width_at_0_K_eV": {"HSE06": 0.57, "DD-r²SCAN": 0.58, "HISS": 0.6, "r²SCAN": 0.53}, "doubts_on_the_cross_section": "In HSE06 the capture releases over three times its relaxation energy, where one vibration gives far too little, and other routes usually take over. An attractive centre often captures much faster through its hydrogen-like states.", "direct_multiphonon_cross_section_at_300_K_cm²": {"HSE06": "under 1e-24", "DD-r²SCAN": "under 1e-24", "HISS": "under 1e-24", "r²SCAN": "under 1e-24"}, "in_HSE06": {"coupling_eV_per_u½Å": 0.013, "coupling_taken_at": "H_i–O_i(+2)", "Sommerfeld_factor_at_300_K": 18.0}}, "hole_capture": {"reaction": "H_i–O_i(+1) + h⁺ → H_i–O_i(+2)", "centre": "repulsive", "energy_released_eV": {"HSE06": 0.72, "DD-r²SCAN": 1.03, "HISS": 1.16, "r²SCAN": 0.05}, "barrier_rests_on_an_extended_curve_in": "HSE06 and r²SCAN", "barrier_on_the_curves_eV": {"HSE06": 0.05, "DD-r²SCAN": 0.01, "HISS": 0.01}, "Marcus's_barrier_eV": {"HSE06": 0.06, "DD-r²SCAN": 0.01, "HISS": 0.02, "r²SCAN": 0.22}, "absorbed_light_that_frees_the_carrier_eV": {"HSE06": 2.09, "DD-r²SCAN": 2.44, "HISS": 2.67, "r²SCAN": 1.18}, "direct_multiphonon_cross_section_at_300_K_cm²": {"HSE06": 7.2e-18, "DD-r²SCAN": 4.3e-17, "HISS": 2.8e-17, "r²SCAN": 1.7e-20}, "its_range_among_the_hybrids_in_decades": 0.8, "in_HSE06": {"coupling_eV_per_u½Å": 0.01, "coupling_taken_at": "H_i–O_i(+2)", "Sommerfeld_factor_at_300_K": 0.016, "coefficient_at_300_K_cm³_per_s": 5.4e-11, "cross_section_cm²": {"150 K": 1.5e-18, "450 K": 1.5e-17}, "its_activation_energy_near_300_K_eV": 0.05}}, "agreement_between_methods": {"the_level_lies": {"in the gap's lower half": "HSE06, DD-r²SCAN, HISS and r²SCAN"}, "the_lower_barrier_on_the_curves_is": {"the hole's": "HSE06, DD-r²SCAN, HISS and r²SCAN"}, "the_electron's_capture_is": {"inverted": "HSE06, DD-r²SCAN, HISS and r²SCAN"}, "the_hole's_capture_is": {"not inverted": "HSE06, DD-r²SCAN, HISS and r²SCAN"}, "range_of_λ_among_the_hybrids_as_percent_of_its_mean": 14}, "atoms_in_HSE06": {"orbital_that_takes_the_carrier": "By Löwdin's projections at x = 0.5 and one k-point, which can make like atoms differ, it has 42% on O1 (mostly p) and 32% on O3 (mostly p), and 2% on the half of the atoms that is furthest from the defect.", "bonds_and_near_distances_that_change_most_Å_from_+2_to_+1": ["O1–Zr2 3.071 → 2.816", "O1–Hf3 3.018 → 2.886", "O1–O3 1.297 → 1.423", "Zr3–O3 2.907 → 2.808", "Hf3–O3 2.207 → 2.112", "Hf1–O3 2.147 → 2.067"], "columns": "atom | place at x = 0, in Å from the defect's middle | move to x = 1, in Å | moments at x = 0 and 1, in μB | Bader charges likewise", "nearest_atoms": ["H1 | -1.12 -0.50 -0.78 | -0.05 0.01 -0.08 | 0.00 0.00 | 0.58 0.58", "O1 | 1.12 0.50 0.78 | -0.18 0.04 -0.08 | 0.47 0.00 | -0.38 -0.71", "O2 | -0.45 0.06 -1.18 | -0.05 0.00 -0.09 | 0.02 0.00 | -1.31 -1.31", "O3 | 0.75 0.20 1.98 | 0.03 -0.10 0.06 | 0.36 0.00 | -0.46 -0.74", "O4 | -2.25 -1.84 -1.72 | -0.01 -0.01 -0.02 | 0.00 0.00 | -1.39 -1.39", "Zr1 | 1.50 -1.07 -0.70 | -0.01 0.06 0.06 | 0.01 0.00 | 2.71 2.72", "Hf1 | 1.82 2.04 2.20 | -0.05 -0.13 -0.03 | 0.00 0.00 | 2.75 2.77", "O5 | -2.98 0.82 -1.18 | -0.01 -0.01 0.02 | 0.00 0.00 | -1.37 -1.37", "O6 | 2.26 0.70 -1.32 | 0.01 0.01 -0.02 | 0.00 0.00 | -1.34 -1.34", "Hf2 | -0.94 -0.95 -3.16 | 0.01 0.00 -0.02 | 0.00 0.00 | 2.77 2.77", "O7 | 3.46 0.84 1.40 | 0.01 -0.02 0.00 | 0.04 0.00 | -1.35 -1.37", "O8 | 0.09 -2.04 0.74 | 0.01 -0.04 0.01 | 0.00 0.00 | -1.40 -1.40", "Zr2 | -1.30 1.95 -0.44 | 0.05 -0.03 0.04 | 0.00 0.00 | 2.74 2.75", "O9 | -1.75 0.75 1.31 | -0.02 0.03 0.03 | 0.01 0.00 | -1.38 -1.38", "Hf3 | -1.10 -0.99 2.17 | 0.05 0.04 -0.01 | 0.01 0.00 | 2.76 2.77", "O10 | -0.48 0.04 3.99 | -0.02 -0.03 0.07 | 0.01 0.00 | -1.34 -1.34", "Zr3 | 1.35 -0.87 4.62 | 0.00 -0.01 -0.01 | 0.00 0.00 | 2.75 2.75"]}, "curves_in_HSE06": {"columns": "x | Q in u½Å | the cell's energy in eV above its own minimum, of H_i–O_i(+2) | of H_i–O_i(+1). Brackets mark a point that the curve leaves out, as one charge's electrons are changing their state there or before it, and a dash one that wasn't obtained.", "points": ["-1.67 | -5.05 | 2.587 | 6.767", "-1.21 | -3.64 | 1.386 | 4.855", "-0.78 | -2.36 | 0.594 | 3.285", "-0.38 | -1.15 | 0.143 | 2.030", "0.00 | 0.00 | 0.000 | 1.084", "0.25 | 0.75 | 0.061 | 0.614", "0.50 | 1.51 | 0.237 | 0.274", "0.75 | 2.26 | 0.509 | 0.069", "1.00 | 3.02 | (0.829) | 0.000", "1.36 | 4.10 | (1.095) | 0.139", "1.74 | 5.26 | – | 0.594", "2.15 | 6.49 | – | 1.387", "2.59 | 7.83 | – | 2.570"]}, "host_crystal": {"primitive_cell_Å": ["0.0000 5.0511 0.0000", "-0.0077 0.0000 5.0781", "5.2654 0.0000 -0.0080"], "supercell_matrix": [[-2, 1, -1], [1, -2, -1], [-1, -2, 1]], "nearest_image_Å": 12.5, "means_over_directions_in_r²SCAN": {"optical_permittivity": 4.88, "static_permittivity": 23.6, "mean_longitudinal_optical_phonon_meV": 83}, "masses_of_one_band_and_valley_in_HSE06": {"electron": {"density_of_states": 1.8, "harmonic_mean": 1.8}, "hole": {"density_of_states": 2.5, "harmonic_mean": 1.7}}}, "notes_on_the_results": {"notes_with_values_in_HSE06_unless_they_name_another_method": ["This H_i–O_i(+1) lies 0.05 eV above the lowest that was found at that charge. The level between the two charges' lowest states is at 0.67 eV from the valence band's edge.", "In the search for starts this pair at +2 lay above its separated parts at every Fermi level, so there it isn't bound, and would last only while they can't move.", "With no defect, this host traps two holes in HSE06 as an O–O bond, and this level is little deeper than that, if at all. "]}, "run_times": ["HSE06 relaxation and search for lower electronic states in our DFT code, 3 runs (146 atoms): 30 to 40 s each on one H100.", "HSE06 in our DFT code: both charges' relaxations, the points of both curves, and the searches for lower electronic states (146 atoms): 244 s on one H100.", "HSE06 relaxation of the perfect supercell, and band edges in the primitive cell, in our DFT code (144 atoms): 24 s on one H200.", "HSE06 electron–phonon couplings with the band edges in our DFT code (146 atoms): 140 s on one H100.", "DD-r²SCAN in our DFT code: both charges' relaxations, the points of both curves, and the searches for lower electronic states (146 atoms): 273 s on one H100.", "DD-r²SCAN relaxation of the perfect supercell, and band edges in the primitive cell, in our DFT code (144 atoms): 24 s on one H200.", "HISS in our DFT code: both charges' relaxations, the points of both curves, and the searches for lower electronic states (146 atoms): 289 s on one H100.", "HISS relaxation of the perfect supercell, and band edges in the primitive cell, in our DFT code (144 atoms): 34 s on one H200.", "r²SCAN in our DFT code: both charges' relaxations, the points of both curves, and the searches for lower electronic states (146 atoms): 1,010 s on 32 vCPUs (Intel Xeon 6975P-C).", "r²SCAN relaxation of the perfect supercell, and band edges in the primitive cell, in our DFT code (144 atoms): 17 s on 32 vCPUs (AMD EPYC)."]}